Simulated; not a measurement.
{"material": "amorphous Ti₀.₆Hf₀.₄O₂ on monolayer WSe₂", "family": "amorphous insulators on monolayer channels", "design": {"channel": "WSe2", "host": "Ti", "guest": "Hf", "share": 0.4, "nitrogen": 0}, "what": "one periodic stack of amorphous Ti₀.₆Hf₀.₄O₂ and monolayer WSe₂, with two interfaces", "formula": "Hf16Ti24W12H8O84Se24", "method": "A stack is periodic, with one perfect trigonal prismatic sheet of 12 formula units between the two faces of a film of the insulator. The film was melted and quenched alone by the learned potential PET-MAD, with every mass set to 25 u, and four hydrogens on each face, which extra anions balance (two H₂O in an oxide). Restraints kept it within 21 Å, the anions apart, and each hydrogen on an anion near its face. That potential, with D3's dispersion, laid the sheet on the film and set the stack's height. Then r²SCAN+rVV10 relaxed its atoms for up to about eight steps at Γ, and r²SCAN at one other k-point lined up the sheet and the film's middle by the potentials at their atoms. The insulator's edges are medians over 6 cells of the glass alone, which PET-MAD quenched and r²SCAN relaxed. They are from PBE0 with 1/ε∞ of exact exchange, in one snapshot of PET-MAD's zero-point and 300 K vibrations. The sheet is cut from the 2H crystal, as r²SCAN+rVV10 relaxes that. Its edges are the free sheet's in HSE06, each moved as spin–orbit coupling moves r²SCAN's. The code is our DFT code, but for the crystal, the spin–orbit shifts and the glass's ε∞, which are VASP's.", "check_against_measurements": {"summary": "This method failed its check, against 20 barriers for holes by photoemission on MoS₂ and WS₂ of one or more layers. A change of insulator was 1.31 eV off (root mean square), where 0.5 was allowed and predicting no change gives 1.28. The values were 1.0 eV off, and the worst, one each of TiO₂ and ZnO, 2.5 eV. Three changes of channel on silica were 0.95 eV off, against 0.57. Six conduction edges by internal photoemission were from 0.4 eV too low to 1.4 eV too high. These figures are from before hydrogen was tethered to the anions in the melt. The channel's gap, which the barrier for electrons subtracts, is unchecked, as are the density, the permittivity and the bonds.", "properties": {}}, "caveats": ["The barriers rest on the dipoles of the film's faces, which the potential and the assumed amount of hydrogen set, and the standard errors leave that out. The potential feels no long-range field, and nothing keeps a film unpolarised. So a stack's barriers are for the film's middle, between faces whose own can differ by 2 eV. An insulator that is grown on a sheet may meet it quite differently, and its screening of the sheet's gap isn't included.", "A stack has a gap if r²SCAN gives it over 0.3 eV at its one k-point. The others are averaged in, and the mean is unsound if they are the majority.", "By our own rule, a cell is partly crystallised if its cations' strongest Bragg peak is over half a perfect crystal's. Glassy ones have 0.15 to 0.4 of it, and some lie between.", "The hybrid's gaps of these glasses can miss those of real films by about 2 eV either way. Silica's is 9.9 eV against a measured 8.9 (Afanas'ev and Stesmans, 2000).", "The quick quench leaves defects in some films, such as molecules of water, or silicon with under four anions."], "this_stack": {"electron_barrier_ev": 0.068, "hole_barrier_ev": 3.084, "r2scan_gap_at_one_k_point_ev": 1.572}, "mean_of_all_stacks": {"electron_barrier_ev": -0.011, "hole_barrier_ev": 3.162, "percent_with_a_gap": 100.0}, "partly_crystallised": false, "strongest_bragg_peak_of_the_cations": 0.257, "closest_pair_across_without_hydrogen": {"atoms": "Se–O", "angstrom": 2.96}, "hydrogens_on_no_anion": 0, "oxygens_with_two_or_more_hydrogens": 0, "quench_ps": 14.1, "structure_from_learned_potential": {"lattice_angstrom": [[11.424, 0.0, 0.0], [-5.712, 9.894, 0.0], [0.0, 0.0, 23.879]], "sites_fractional": [["W", 0.1744, 0.649, 0.0657], ["Se", 0.84, 0.3155, 0.9976], ["Se", 0.8405, 0.3164, 0.1363], ["W", 0.3399, 0.9825, 0.0665], ["Se", 0.0071, 0.6485, 0.9962], ["Se", 0.0087, 0.6501, 0.1349], ["W", 0.1731, 0.149, 0.0664], ["Se", 0.84, 0.8155, 0.9968], ["Se", 0.8411, 0.8146, 0.1341], ["W", 0.3402, 0.4825, 0.0665], ["Se", 0.0062, 0.1488, 0.9967], ["Se", 0.0066, 0.149, 0.136], ["W", 0.5062, 0.8144, 0.0672], ["Se", 0.1736, 0.4817, 0.9963], ["Se", 0.1736, 0.4829, 0.136], ["W", 0.5062, 0.3152, 0.0664], ["Se", 0.1745, 0.9835, 0.9965], ["Se", 0.1729, 0.9823, 0.1359], ["W", 0.6721, 0.6476, 0.0661], ["Se", 0.34, 0.3156, 0.9967], ["Se", 0.3395, 0.3153, 0.1362], ["W", 0.8403, 0.9827, 0.0666], ["Se", 0.5065, 0.649, 0.9967], ["Se", 0.507, 0.6481, 0.1366], ["W", 0.6734, 0.1483, 0.0671], ["Se", 0.3415, 0.8163, 0.9968], ["Se", 0.3392, 0.8154, 0.1363], ["W", 0.8406, 0.4827, 0.0664], ["Se", 0.5078, 0.1489, 0.9973], ["Se", 0.5064, 0.149, 0.1363], ["W", 0.0088, 0.8163, 0.0656], ["Se", 0.6734, 0.4815, 0.9967], ["Se", 0.673, 0.4819, 0.1356], ["W", 0.0073, 0.3158, 0.0665], ["Se", 0.6725, 0.9802, 0.9984], ["Se", 0.6737, 0.9817, 0.1367], ["O", 0.8078, 0.5984, 0.6414], ["O", 0.0419, 0.1967, 0.3612], ["O", 0.6991, 0.1301, 0.897], ["O", 0.5561, 0.1534, 0.7955], ["O", 0.976, 0.7297, 0.4498], ["O", 0.4771, 0.0489, 0.4472], ["Ti", 0.7312, 0.3696, 0.3709], ["Ti", 0.2401, 0.2416, 0.7435], ["Ti", 0.6041, 0.0525, 0.4916], ["Ti", 0.6797, 0.5792, 0.6973], ["Ti", 0.2612, 0.6227, 0.3964], ["O", 0.4615, 0.7217, 0.6733], ["O", 0.3078, 0.8324, 0.6574], ["Hf", 0.8241, 0.4094, 0.5227], ["O", 0.926, 0.7987, 0.3526], ["O", 0.2809, 0.3961, 0.7772], ["Ti", 0.5169, 0.6929, 0.4911], ["O", 0.3393, 0.6272, 0.4693], ["O", 0.8249, 0.9936, 0.7123], ["O", 0.2219, 0.917, 0.4544], ["O", 0.6836, 0.7153, 0.7384], ["Ti", 0.4412, 0.2371, 0.3606], ["O", 0.7006, 0.3355, 0.4524], ["Hf", 0.3498, 0.0784, 0.5111], ["Ti", 0.1471, 0.7904, 0.7027], ["Ti", 0.6254, 0.0572, 0.829], ["O", 0.15, 0.6663, 0.4407], ["Ti", 0.8056, 0.6796, 0.3025], ["Ti", 0.0393, 0.9259, 0.8035], ["O", 0.5571, 0.0381, 0.6902], ["O", 0.6463, 0.9258, 0.6111], ["O", 0.9763, 0.4193, 0.714], ["O", 0.8358, 0.8453, 0.2656], ["Ti", 0.3145, 0.9164, 0.3883], ["O", 0.5537, 0.536, 0.636], ["O", 0.0833, 0.5224, 0.3616], ["Hf", 0.1256, 0.2869, 0.6282], ["O", 0.5821, 0.8825, 0.4832], ["O", 0.6509, 0.7061, 0.5397], ["Hf", 0.8117, 0.6849, 0.5675], ["O", 0.7927, 0.3711, 0.6086], ["O", 0.587, 0.4244, 0.3933], ["O", 0.5234, 0.244, 0.6474], ["O", 0.8775, 0.9214, 0.4465], ["O", 0.2082, 0.4817, 0.6596], ["O", 0.488, 0.2867, 0.534], ["O", 0.3437, 0.325, 0.3517], ["O", 0.2859, 0.1328, 0.587], ["Hf", 0.9975, 0.3311, 0.3953], ["O", 0.9424, 0.6014, 0.5501], ["O", 0.0337, 0.078, 0.6221], ["O", 0.1574, 0.0822, 0.492], ["O", 0.7092, 0.5127, 0.5185], ["O", 0.5801, 0.4175, 0.734], ["O", 0.0341, 0.3847, 0.812], ["Hf", 0.4272, 0.3371, 0.6065], ["O", 0.85, 0.5476, 0.3486], ["O", 0.5746, 0.882, 0.7895], ["Hf", 0.1133, 0.7356, 0.5129], ["O", 0.0607, 0.2407, 0.4703], ["O", 0.9867, 0.8505, 0.5419], ["O", 0.2905, 0.2857, 0.6689], ["Hf", 0.9592, 0.9921, 0.3295], ["O", 0.0434, 0.7966, 0.7628], ["O", 0.7783, 0.8056, 0.6285], ["O", 0.835, 0.1636, 0.6441], ["Hf", 0.2749, 0.6592, 0.6237], ["O", 0.857, 0.6214, 0.2401], ["O", 0.0661, 0.6331, 0.6582], ["Ti", 0.7418, 0.8809, 0.7704], ["O", 0.8295, 0.2912, 0.3588], ["O", 0.1945, 0.9883, 0.8483], ["Ti", 0.8871, 0.4863, 0.6698], ["O", 0.0982, 0.076, 0.7646], ["Ti", 0.038, 0.9238, 0.4543], ["O", 0.3676, 0.185, 0.7627], ["Hf", 0.8725, 0.2114, 0.7268], ["O", 0.6263, 0.6032, 0.3147], ["O", 0.1578, 0.799, 0.3472], ["O", 0.3828, 0.2186, 0.4384], ["O", 0.7739, 0.9638, 0.3512], ["O", 0.4789, 0.5009, 0.4665], ["O", 0.1742, 0.6045, 0.5496], ["O", 0.3599, 0.0596, 0.3433], ["O", 0.5087, 0.061, 0.5555], ["O", 0.4298, 0.6837, 0.5683], ["O", 0.5994, 0.7246, 0.4164], ["O", 0.7515, 0.1993, 0.5385], ["Hf", 0.1663, 0.4746, 0.7473], ["O", 0.0694, 0.2585, 0.7129], ["Ti", 0.8322, 0.9905, 0.6277], ["Ti", 0.9012, 0.1756, 0.5146], ["O", 0.2281, 0.9017, 0.558], ["O", 0.1122, 0.0302, 0.3882], ["Ti", 0.5809, 0.7432, 0.6143], ["O", 0.8594, 0.0274, 0.5487], ["O", 0.3102, 0.9202, 0.7559], ["O", 0.0645, 0.0748, 0.2608], ["O", 0.1075, 0.8964, 0.6597], ["O", 0.779, 0.1032, 0.4492], ["O", 0.2778, 0.3785, 0.5642], ["O", 0.2159, 0.4279, 0.4184], ["O", 0.4348, 0.9731, 0.8645], ["O", 0.8625, 0.8863, 0.8211], ["Ti", 0.7295, 0.9205, 0.4215], ["Hf", 0.4393, 0.8543, 0.7226], ["Hf", 0.4957, 0.5384, 0.3756], ["O", 0.3825, 0.8039, 0.3802], ["O", 0.9716, 0.4023, 0.4745], ["Ti", 0.5556, 0.2511, 0.725], ["Ti", 0.5645, 0.3998, 0.473], ["O", 0.3668, 0.5911, 0.3349], ["O", 0.8337, 0.5569, 0.7332], ["Hf", 0.1797, 0.4448, 0.5082], ["Ti", 0.0221, 0.668, 0.3832], ["Hf", 0.1959, 0.22, 0.4189], ["O", 0.0253, 0.3193, 0.5662], ["Ti", 0.122, 0.9806, 0.5951], ["O", 0.7892, 0.1137, 0.7982], ["O", 0.2537, 0.6734, 0.7455], ["Hf", 0.6492, 0.1562, 0.6229], ["O", 0.5964, 0.2753, 0.3222], ["Ti", 0.3498, 0.0403, 0.8098], ["O", 0.7315, 0.2853, 0.7094], ["H", 0.1381, 0.167, 0.2634], ["H", 0.8786, 0.5511, 0.2459], ["H", 0.415, 0.6735, 0.3135], ["H", 0.8732, 0.8655, 0.2282], ["H", 0.0653, 0.3504, 0.8418], ["H", 0.3871, 0.9071, 0.8933], ["H", 0.8245, 0.5152, 0.7691], ["H", 0.7963, 0.1819, 0.8946]]}, "structure_after_r2scan": {"lattice_angstrom": [[11.424, 0.0, 0.0], [-5.712, 9.894, 0.0], [0.0, 0.0, 23.879]], "sites_fractional": [["W", 0.1832, 0.593, 0.0681], ["Se", 0.8501, 0.2609, 0.9994], ["Se", 0.8499, 0.2604, 0.1382], ["W", 0.3493, 0.9274, 0.0688], ["Se", 0.0166, 0.5932, 0.9981], ["Se", 0.0175, 0.5942, 0.1376], ["W", 0.1825, 0.0929, 0.068], ["Se", 0.8498, 0.7599, 0.9976], ["Se", 0.8505, 0.7617, 0.136], ["W", 0.3497, 0.4269, 0.0684], ["Se", 0.0169, 0.0944, 0.9975], ["Se", 0.0154, 0.0928, 0.1374], ["W", 0.5166, 0.7597, 0.0684], ["Se", 0.1837, 0.4269, 0.9981], ["Se", 0.1832, 0.4267, 0.1384], ["W", 0.5163, 0.2601, 0.0688], ["Se", 0.1842, 0.9274, 0.9979], ["Se", 0.1822, 0.9269, 0.1385], ["W", 0.6825, 0.5929, 0.0679], ["Se", 0.3501, 0.2601, 0.9985], ["Se", 0.3485, 0.2594, 0.1384], ["W", 0.8495, 0.9276, 0.0671], ["Se", 0.516, 0.5932, 0.9982], ["Se", 0.5169, 0.5933, 0.1384], ["W", 0.682, 0.0929, 0.0685], ["Se", 0.35, 0.761, 0.9986], ["Se", 0.3496, 0.7598, 0.1382], ["W", 0.8494, 0.4276, 0.0685], ["Se", 0.5153, 0.0936, 0.9991], ["Se", 0.5162, 0.0935, 0.139], ["W", 0.0177, 0.7609, 0.0676], ["Se", 0.6823, 0.4259, 0.9983], ["Se", 0.6828, 0.4273, 0.1385], ["W", 0.0173, 0.2606, 0.0682], ["Se", 0.6817, 0.926, 0.9985], ["Se", 0.6835, 0.9267, 0.1382], ["O", 0.81, 0.6213, 0.6434], ["O", 0.0378, 0.2127, 0.3627], ["O", 0.6767, 0.09, 0.9011], ["O", 0.5489, 0.165, 0.8], ["O", 0.9741, 0.7445, 0.4487], ["O", 0.4767, 0.0677, 0.4464], ["Ti", 0.7293, 0.3885, 0.3698], ["Ti", 0.2365, 0.2541, 0.7422], ["Ti", 0.6034, 0.0701, 0.4906], ["Ti", 0.6761, 0.5894, 0.6984], ["Ti", 0.2594, 0.6369, 0.3967], ["O", 0.4654, 0.7475, 0.672], ["O", 0.3031, 0.8474, 0.6583], ["Hf", 0.8185, 0.4251, 0.524], ["O", 0.9233, 0.8194, 0.3519], ["O", 0.2765, 0.4079, 0.7765], ["Ti", 0.5169, 0.7102, 0.49], ["O", 0.3385, 0.6432, 0.4691], ["O", 0.8254, 0.0124, 0.7127], ["O", 0.2203, 0.9326, 0.4538], ["O", 0.6817, 0.7299, 0.7372], ["Ti", 0.438, 0.2547, 0.3598], ["O", 0.7006, 0.3575, 0.4518], ["Hf", 0.3497, 0.0949, 0.5101], ["Ti", 0.1394, 0.8152, 0.6988], ["Ti", 0.6156, 0.0587, 0.8299], ["O", 0.1486, 0.681, 0.4415], ["Ti", 0.8115, 0.7031, 0.2992], ["Ti", 0.0323, 0.9414, 0.8039], ["O", 0.5501, 0.056, 0.6936], ["O", 0.6458, 0.9562, 0.6107], ["O", 0.9813, 0.434, 0.7048], ["O", 0.8433, 0.8694, 0.2623], ["Ti", 0.3107, 0.9315, 0.3878], ["O", 0.5561, 0.5482, 0.6358], ["O", 0.0803, 0.5378, 0.3624], ["Hf", 0.1311, 0.309, 0.6267], ["O", 0.5815, 0.9016, 0.4815], ["O", 0.6489, 0.725, 0.5399], ["Hf", 0.8068, 0.7007, 0.5688], ["O", 0.7849, 0.3847, 0.6099], ["O", 0.5846, 0.4414, 0.3927], ["O", 0.5223, 0.2545, 0.6479], ["O", 0.8761, 0.941, 0.4442], ["O", 0.2168, 0.5048, 0.659], ["O", 0.4902, 0.301, 0.5337], ["O", 0.3413, 0.3441, 0.3524], ["O", 0.284, 0.1525, 0.5844], ["Hf", 0.9907, 0.3448, 0.3968], ["O", 0.9379, 0.6171, 0.5504], ["O", 0.0323, 0.0999, 0.6193], ["O", 0.1524, 0.0944, 0.492], ["O", 0.7027, 0.5275, 0.5212], ["O", 0.5766, 0.4254, 0.734], ["O", 0.0032, 0.3714, 0.7988], ["Hf", 0.4338, 0.3508, 0.6078], ["O", 0.8491, 0.5669, 0.3503], ["O", 0.5693, 0.8901, 0.7885], ["Hf", 0.1091, 0.7512, 0.5128], ["O", 0.0588, 0.2572, 0.4715], ["O", 0.9809, 0.8639, 0.5401], ["O", 0.2925, 0.3017, 0.6677], ["Hf", 0.961, 0.0129, 0.3288], ["O", 0.0348, 0.8178, 0.7594], ["O", 0.7757, 0.83, 0.6271], ["O", 0.8321, 0.1816, 0.6456], ["Hf", 0.278, 0.6806, 0.622], ["O", 0.8604, 0.6314, 0.2418], ["O", 0.0621, 0.6551, 0.6592], ["Ti", 0.738, 0.8946, 0.7696], ["O", 0.8266, 0.3089, 0.3581], ["O", 0.1867, 0.9981, 0.8481], ["Ti", 0.8833, 0.5002, 0.6702], ["O", 0.0921, 0.0935, 0.766], ["Ti", 0.0329, 0.9371, 0.452], ["O", 0.3623, 0.1935, 0.7607], ["Hf", 0.8737, 0.2295, 0.7301], ["O", 0.6316, 0.6254, 0.3138], ["O", 0.1535, 0.8142, 0.3471], ["O", 0.3808, 0.2373, 0.439], ["O", 0.7728, 0.9837, 0.3492], ["O", 0.4827, 0.5228, 0.4653], ["O", 0.1725, 0.6236, 0.5497], ["O", 0.3561, 0.0765, 0.344], ["O", 0.5052, 0.074, 0.5545], ["O", 0.4323, 0.7114, 0.567], ["O", 0.5992, 0.7454, 0.4151], ["O", 0.7479, 0.2159, 0.5386], ["Hf", 0.1667, 0.4873, 0.7441], ["O", 0.0721, 0.2734, 0.7094], ["Ti", 0.8369, 0.0171, 0.6291], ["Ti", 0.8991, 0.1936, 0.5152], ["O", 0.2251, 0.9191, 0.557], ["O", 0.112, 0.0484, 0.388], ["Ti", 0.5845, 0.7751, 0.6131], ["O", 0.855, 0.0445, 0.5482], ["O", 0.2979, 0.9303, 0.7548], ["O", 0.082, 0.0995, 0.2649], ["O", 0.1016, 0.9203, 0.6557], ["O", 0.7805, 0.125, 0.448], ["O", 0.2788, 0.4014, 0.5622], ["O", 0.2104, 0.4435, 0.419], ["O", 0.419, 0.966, 0.859], ["O", 0.8561, 0.9025, 0.8214], ["Ti", 0.7283, 0.9413, 0.419], ["Hf", 0.4306, 0.8657, 0.7253], ["Hf", 0.5008, 0.5599, 0.3739], ["O", 0.3794, 0.8191, 0.3803], ["O", 0.9667, 0.4187, 0.4753], ["Ti", 0.5529, 0.257, 0.727], ["Ti", 0.5625, 0.4161, 0.4724], ["O", 0.3652, 0.6063, 0.3354], ["O", 0.8304, 0.5665, 0.7354], ["Hf", 0.1773, 0.4631, 0.5083], ["Ti", 0.0214, 0.6797, 0.3834], ["Hf", 0.1934, 0.2373, 0.4194], ["O", 0.0233, 0.3373, 0.5668], ["Ti", 0.1182, 0.0015, 0.5899], ["O", 0.7796, 0.1224, 0.799], ["O", 0.262, 0.6835, 0.7499], ["Hf", 0.6436, 0.1628, 0.6238], ["O", 0.5927, 0.2927, 0.3216], ["Ti", 0.3414, 0.0501, 0.8098], ["O", 0.7328, 0.3015, 0.7139], ["H", 0.1526, 0.1926, 0.2658], ["H", 0.9254, 0.6013, 0.2418], ["H", 0.4092, 0.6868, 0.3125], ["H", 0.8825, 0.8919, 0.2252], ["H", 0.0112, 0.3312, 0.833], ["H", 0.3647, 0.8831, 0.8792], ["H", 0.8076, 0.5113, 0.7686], ["H", 0.7724, 0.126, 0.906]]}, "definitions": "The barrier for holes is the channel's valence edge less the insulator's, and that for electrons is the insulator's conduction edge less the channel's. By our own rule, the glass's valence edge passes over one filled level for every 20 anions, which in oxides usually puts it 0.2 to 0.7 eV under the highest, and with nitrogen can put it further. Its conduction edge passes over up to as many empty levels that are spread over fewer than ten atoms.", "run_times": ["r²SCAN and HSE06 on the channel in our DFT code, 2 runs (3 to 12 atoms): 24 to 45 s each on 16 vCPUs (AMD EPYC, Intel Xeon).", "melt, quench and vibrations of the glass with PET-MAD, 6 runs (105 atoms): 894 to 1,101 s each on 4 vCPUs (Intel Xeon).", "r²SCAN relaxation of the glass in our DFT code, 6 runs (105 atoms): 194 to 494 s each on 16 vCPUs (AMD EPYC).", "levels of the glass in our DFT code, once with HSE06 and twice with dielectric-dependent PBE0, 6 runs (105 atoms): 345 to 821 s each on 16 vCPUs (AMD EPYC, Intel Xeon).", "melt and quench of the film with PET-MAD, 16 runs (132 atoms): 2,167 to 2,782 s each on 4 vCPUs (AMD EPYC).", "relaxation of the sheet on the film with PET-MAD and D3, 16 runs (168 atoms): 325 to 737 s each on 4 vCPUs (AMD EPYC, Intel Xeon).", "r²SCAN+rVV10 relaxation of the stack in our DFT code, 16 runs (168 atoms): 107 to 567 s each on 16 vCPUs (AMD EPYC, Intel Xeon)."]}